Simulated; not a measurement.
{"formula": "LiUO2(BO3)", "space_group": "P2_1/c", "property": "electric field gradients and quadrupole couplings", "method": {"name": "r²SCAN", "program": "dft", "known_error": "In our tests on 74 crystals, 83 quadrupole couplings of various elements lay typically 10% from the measured ones, and within 25% four times in five, though small ones can be far off."}, "notes": ["The gradients are for atoms at rest. Vzz is the tensor's principal value of largest size. A coupling is the size of eQVzz/h, for the isotope's tabulated quadrupole moment Q (Stone, IAEA, INDC(NDS)-0833, 2021). A site's number counts its element's sites in the structure's order. The gradients are calculated with harder PAW data than usual, which can change the gradients at elements other than U by about a tenth.", "Spin–orbit coupling is left out, which can move the gradients at and beside U. In our tests it moved some heavy elements' by next to nothing, and Bi's in Bi₂Se₃ by over half.", "The remaining notes are on the crystal's structure and ground state.", "Where empty 5f levels set the gap, that in r²SCAN can be far narrower than a hybrid functional's, and we haven't tested it against measurement.", "With spin–orbit coupling a gap in r²SCAN is usually too narrow, so it needn't be nearer the real one than the gap without."], "caution": "Some of these results are doubtful; see the notes after them.", "values": {"sites": {"Li": {"Vzz_1e21_V_per_m2": 0.066, "asymmetry": 0.97, "isotope": "7Li", "quadrupole_coupling_size_MHz": 0.063, "highest_NQR_line_MHz": 0.036}, "U": {"Vzz_1e21_V_per_m2": 95.1, "asymmetry": 0.23, "Vzz_axis": "towards a neighbouring O"}, "B": {"Vzz_1e21_V_per_m2": 3.01, "asymmetry": 0.16, "isotope": "11B", "quadrupole_coupling_size_MHz": 2.95, "highest_NQR_line_MHz": 1.48}, "O1": {"Vzz_1e21_V_per_m2": -4.62, "asymmetry": 0.85, "isotope": "17O", "quadrupole_coupling_size_MHz": 2.86, "highest_NQR_line_MHz": 0.775}, "O2": {"Vzz_1e21_V_per_m2": 1.82, "asymmetry": 0.26, "isotope": "17O", "quadrupole_coupling_size_MHz": 1.13, "highest_NQR_line_MHz": 0.334}, "O3": {"Vzz_1e21_V_per_m2": 4.97, "asymmetry": 0.35, "isotope": "17O", "quadrupole_coupling_size_MHz": 3.08, "highest_NQR_line_MHz": 0.902}, "O4": {"Vzz_1e21_V_per_m2": 1.45, "asymmetry": 0.56, "isotope": "17O", "quadrupole_coupling_size_MHz": 0.897, "highest_NQR_line_MHz": 0.255}, "O5": {"Vzz_1e21_V_per_m2": 5.13, "asymmetry": 0.37, "isotope": "17O", "quadrupole_coupling_size_MHz": 3.18, "highest_NQR_line_MHz": 0.929}}}, "structure": {"cell": {"a": 5.778, "b": 10.586, "c": 6.848, "beta": 105.25}, "sites": [["Li", "4e", 0.0514, 0.2289, 0.125], ["U", "4e", 0.3997, 0.5655, 0.7285], ["B", "4e", 0.2794, 0.6476, 0.2001], ["O", "4e", 0.147, 0.7435, 0.67], ["O", "4e", 0.1617, 0.05, 0.1791], ["O", "4e", 0.3472, 0.5856, 0.0477], ["O", "4e", 0.3517, 0.1759, 0.7143], ["O", "4e", 0.3588, 0.5903, 0.3863]], "relaxed_in": "r²SCAN", "starting_structure": "a measured one from the Crystallography Open Database"}, "ground_state": {"method": "r²SCAN", "program": "dft", "energy_above_hull_meV_per_atom": 0, "magnetic_order": "none"}, "notes_on_the_results": {"notes": ["Where the asymmetry is near 1, Vzz's sign and axis say little."]}, "run_times": {"this_property": ["r²SCAN single point with electric field gradients (32 atoms, 96 k-points, 800 eV cutoff): 45 s on 16 vCPUs (AMD EPYC)."]}}